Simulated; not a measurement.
{"formula": "Nb4C2BiS", "space_group": "P-6m2", "property": "optical response and colour of a metal", "method": {"name": "r²SCAN", "program": "dft", "known_error": "In our tests on 21 metals, its reflectance near 633 nm missed the measured one by 4 percentage points in the median, but by 19 to 28 in copper, TiN and AuAl₂, and in an earlier test by 38 in VN."}, "notes": ["The spectrum is that of independent particles, without local fields or spin–orbit coupling. The free electrons' damping isn't calculated, but taken as 0.1 eV. The transitions between bands are smeared by 0.1 eV, and their lifetimes, which would smooth peaks and dips, are left out.", "A reflectance is a flat surface's at normal incidence, and the colour is that of its mirror reflection in daylight. They and ε are means over polarisations. The film is free-standing and has that mean ε, and the sunlight is AM1.5G. The sphere is far smaller than the wavelength, and a value for a range is a mean over photon energy.", "The lowest plasmon is taken as the first energy at which ε₁ rises through zero with an ε₂ under 2, or under 5 if that zero is sharp. The strongest peak of energy loss can lie far higher. Over 8 eV ε₁ often grazes zero, so the plasmon can be many eV wide, and another zero could have counted. Its energy hasn't been tested against measurement."], "values": {"unscreened_plasma_energy_of_free_electrons_eV": 4.47, "least_unscreened_plasma_energy_over_polarisations_eV": 3.27, "polarisation_of_plasmon_and_onset": "across c", "lowest_plasmon_eV": 20.99, "interband_onset_eV": null, "reflectance_percent": {"450 nm": 48, "550 nm": 58, "633 nm": 63, "650 nm": 64}, "permittivity_at_633_nm": {"ε1": -8.5, "ε2": 21}, "interband_ε2": {"0.5 eV": 58, "0.75 eV": 58, "1 eV": 59, "1.25 eV": 40, "1.5 eV": 38, "2 eV": 20, "3 eV": 10, "5 eV": 12}, "plasmonic_quality_−ε1/ε2_at_633_nm": 0.41, "colour_CIELAB": {"L*": 81, "a*": -1, "b*": 10, "C*": 10}, "sunlight_absorbed_by_an_opaque_piece_percent": 37, "daylight_through_a_10_nm_film_percent": 24, "width_of_hyperbolic_range_eV": 0.0, "absorption_of_a_small_sphere_in_water_um2_per_um3": {"400 to 700 nm": 18, "700 to 1350 nm": 3.6}, "mean_interband_ε2_from_800_to_2500_nm": 51}, "structure": {"cell": {"a": 3.362, "c": 12.482}, "sites": [["Nb", "2g", 0, 0, 0.3597], ["Nb", "2h", "1/3", "2/3", 0.1879], ["C", "2i", "2/3", "1/3", 0.2697], ["Bi", "1a", 0, 0, 0], ["S", "1d", "1/3", "2/3", 0.5]], "relaxed_in": "r²SCAN", "starting_structure": "a calculated one from the Open Quantum Materials Database"}, "ground_state": {"method": "r²SCAN", "program": "dft", "energy_above_hull_meV_per_atom": 79, "magnetic_order": "none"}, "notes_on_the_results": {"notes": ["The free electrons' plasma energy is 4.47 eV (5.0 across c and 3.3 along c). The plasmon is given for light polarised across c, where the crystal conducts best. That polarisation's ε₁ first rises through zero at 0.79 eV, but with an ε₂ of 46 that is too damped to count as a plasmon. The lowest zero that is sharp, or has little loss, is the plasmon at 20.99 eV.", "For light polarised across c, the ε₂ of the transitions between bands is already over 1 at 0.3 eV, the lowest energy that is looked at, so no onset is given. A clear window, in which it stays under 1 just above the plasmon, is looked for only where the plasmon lies under 5 eV.", "The absorption of a small sphere of it in water has no strong, clear peak between 0.5 and 5 eV, but rises to 40 μm² per μm³ by 5 eV. The sphere's plasmon needs ε₁ near −3.5 and a small ε₂.", "From 4.65 eV to 6.19 eV, ε₁ is negative for one polarisation and positive for another, and that is the widest of several such stretches. But to count as hyperbolic it has to be larger in size than ε₂ in both, and no such range is 0.05 eV wide. Within that stretch it comes nearest at 5.15 eV, where ε is 2.1 + 9.8i across c and −2.3 + 11i along c."]}, "run_times": {"this_property": ["r²SCAN single point with independent-particle optics (8 atoms, 676 k-points, 100 bands, k·p interpolation between the k-points): 84 s on 4 vCPUs (Intel Xeon)."]}}